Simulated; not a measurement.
{"formula": "ZnIn0.5Al1.5Te4", "space_group": "I-4", "property": "random alloy", "of": {"alloy": "Zn(In1-xAlx)2Te4", "x": 0.75}, "method": {"name": "r²SCAN+rVV10 on a special quasirandom cell of 84 atoms, at 0 K and without the entropy of mixing; the gap is HSE06's without spin–orbit coupling, self-consistent on one k-point, plus what a dense mesh adds in the end members, and with degenerate band edges averaged", "program": "The DFT code, and icet 4.0 for the arrangement", "known_error": "In our tests on 150 semiconductors to which it gave 1 to 4 eV, HSE06 missed the measured gap by 0.3 eV on average, and was up to about 1 eV too narrow in ionic ones; in 15 alloys, mostly of tetrahedral semiconductors, its bowing was 0.2 eV off on average."}, "notes": ["The gap with spin–orbit coupling is HSE06's, less the 0.26 eV that the coupling takes from the end members' gaps in r²SCAN+rVV10, in proportion.", "The distances are means over each shared site's 4 nearest atoms.", "In is spread evenly over 2 kinds of site, though real atoms may prefer one.", "The formation energy is relative to hcp Zn, fcc Al, fcc In and trigonal Te.", "Coordinates of k are in the reciprocal axes of the conventional cell."], "structure": {"cell": {"a": 6.035, "c": 11.974}, "sites": [["Zn", "2a", 0, 0, 0], [{"In": 0.25, "Al": 0.75}, "2b", 0, 0, 0.5], [{"In": 0.25, "Al": 0.75}, "2c", 0, 0.5, 0.25], ["Te", "8g", 0.2319, 0.2651, 0.8674]], "relaxed_in": "r²SCAN+rVV10", "starting_structure": "one between the relaxed ZnIn2Te4 and ZnAl2Te4, both begun in the structure of ZnIn2Te4, which is a calculated one from the Materials Project"}, "values": {"band_gap_eV": 2.16, "band_gap_with_spin_orbit_eV": 1.9, "gap_type": "indirect", "valence_top_at": "Γ", "conduction_bottom_at": "zone-boundary point k = (0, 0, 1)", "least_direct_gap_eV": 2.49, "gaps_to_the_conduction_edge_at_other_points_eV": {"zone-boundary point k = (0.5, 0.5, 0)": 2.54}, "bowing_at_this_x_eV": 0.88, "end_members_gaps_in_this_structure_eV": {"ZnIn2Te4": 1.73, "ZnAl2Te4": 2.45}, "mixing_energy_meV_per_atom": 2.3, "interaction_parameter_eV_per_shared_site": 0.043, "formation_energy_eV_per_atom": -0.53, "density_g_per_cm3": 5.13, "volume_Å3_per_atom": 31.15, "volume_above_vegards_law_percent": 0.0, "mean_nearest_neighbour_distances_Å": {"In–Te": 2.79, "Al–Te": 2.64}}, "ground_state": {"method": "r²SCAN+rVV10", "program": "dft", "energy_above_hull_meV_per_atom": 2}, "notes_on_the_results": {"notes": ["The bowing is of the gap from Γ to zone-boundary point k = (0, 0, 1), which is 1.97 eV in ZnIn2Te4 and 2.45 in ZnAl2Te4.", "The structure is the supercell's average, in ZnIn2Te4's symmetry, and the atoms lie up to 0.18 Å from its sites. A learned potential took the relaxation's first steps, and DFT finished it."]}, "run_times": {"this_property": ["r²SCAN+rVV10 single point, 3 runs (7 atoms): from 5 s (32 k-points) to 29 s (36 k-points, spin-polarised) on 4 vCPUs, summing to 58 s.", "r²SCAN+rVV10 relaxation (7 atoms, 36 k-points, 5 steps): 15 s on 4 vCPUs (Intel Xeon 6975P-C).", "r²SCAN+rVV10 single point with band energies, 2 runs (7 atoms, 36 k-points): 7 s (bands at 18 k-points) and 12 s (bands at 62 k-points) on 4 vCPUs.", "r²SCAN+rVV10+SOC single point with band energies, 2 runs (7 atoms, 32 k-points): 29 s (with a search for the band edges over many further k-points) and 34 s (bands at 8 k-points) on 4 vCPUs (Intel Xeon).", "The learned potential PET-MAD, first guess at the structure, which DFT may not use (7 atoms): 20 s on 4 vCPUs (AMD EPYC).", "r²SCAN+rVV10 single point, 5 runs (7 atoms): from 13 s (200 k-points) to 31 s (96 k-points) on 4 vCPUs (Intel Xeon), summing to 1.7 min.", "r²SCAN+rVV10 relaxation, 2 runs (7 atoms, 5 steps): 14 s (4×4×4 k-mesh) and 18 s (32 k-points) on 4 vCPUs (Intel Xeon).", "r²SCAN+rVV10 relaxation (84 atoms, 2×2×2 k-mesh, 4 steps): 2.5 min on 16 vCPUs (Intel Xeon).", "r²SCAN+rVV10 single point with band energies, 4 runs (7 atoms): from 12 s (12 k-points, bands at 3 k-points) to 18 s (4×4×4 k-mesh, bands at 62 k-points) on 4 vCPUs (Intel Xeon), summing to 57 s.", "r²SCAN+rVV10 single point with band energies (84 atoms, 1 k-point, bands at 4 k-points): 47 s on 16 vCPUs (Intel Xeon).", "The learned potential PET-MAD, relaxations of the shaken end members, with the choice of their supercell (84 atoms): 32 s on 4 vCPUs (Intel Xeon).", "HSE06 single point with band energies, 4 runs (7 atoms, bands at 3 k-points): from 27 s to 41 s (both of those: 12 k-points) on 16 vCPUs (Intel Xeon), summing to 2.4 min.", "icet and the learned potential PET-MAD, search for a special quasirandom structure, and its relaxation to start DFT from (84 atoms): 24 s on 4 vCPUs (AMD EPYC).", "r²SCAN+rVV10+SOC single point with band energies, 2 runs (7 atoms, 12 k-points, bands at 3 k-points): 28 to 36 s each on 4 vCPUs (Intel Xeon).", "HSE06 single point with unfolded bands (84 atoms, 1 k-point, bands at 3 k-points): 29 min on 32 vCPUs (Intel Xeon).", "Together these used 18 vCPU-hours.", "Of these, the runs added for a random alloy's supercell (methods run: r²SCAN+rVV10, a learned potential, HSE06, r²SCAN+rVV10+SOC) used 18 vCPU-hours.", "A calculation may also rest on runs that weren't added for it.", "Its runs, timed or not, include those on its pure end members."]}}